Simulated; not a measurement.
{"formula": "PbOsBr6", "space_group": "C2/c", "property": "Bader charges", "method": {"name": "r²SCAN+rVV10, with Bader's analysis of the density", "program": "our DFT code", "known_error": "In our tests on over 100 crystals, our DFT code's and VASP's mean charges of an element differed by 0.01 e in the median, and by about 0.3 e at most, in perchlorates, where our DFT code's match a calculation with all the electrons."}, "notes": ["Sites are numbered by element in the order of the structure's list, and are given only where an element's atoms differ by 0.05 e or more.", "A Bader charge is not an oxidation state: in a salt it's usually smaller, and in an alloy it also counts how the atoms share the space.", "Our own script averages the atoms' charges, and gives any maximum of the density on a bond between two like atoms of a non-metal or metalloid to those atoms.", "The values leave out spin–orbit coupling.", "The remaining notes are on the crystal's structure and ground state.", "Without a U, the gap in r²SCAN+rVV10 of a compound with moments on an open d shell can be several times too narrow.", "The magnetic orders were compared without spin–orbit coupling, which is strong on Os, and can change which is lowest.", "r²SCAN+rVV10 can choose the wrong magnetic order, or give one to a crystal that really has none."], "caution": "The crystal's structure or ground state is in some doubt; see the notes after the results.", "values": {"mean_charges_e": {"Pb": 1.23, "Os": 1.11, "Br": -0.39}, "charges_of_unlike_sites_e": {"Br1": -0.34, "Br2": -0.42, "Br3": -0.41}, "mean_basin_volumes_Å3": {"Pb": 24.5, "Os": 15.3, "Br": 31.7}}, "structure": {"cell": {"a": 9.954, "b": 8.431, "c": 11.024, "beta": 84.52}, "sites": [["Pb", "4e", 0, 0.0122, 0.25], ["Os", "4c", 0.25, 0.25, 0], ["Br", "8f", 0.0264, 0.332, 0.0894], ["Br", "8f", 0.1767, 0.2814, 0.7903], ["Br", "8f", 0.1786, 0.0337, 0.5033]], "relaxed_in": "r²SCAN+rVV10", "starting_structure": "a calculated one from the Alexandria database"}, "ground_state": {"method": "r²SCAN+rVV10", "program": "our DFT code", "energy_above_hull_meV_per_atom": 6, "magnetic_order": "antiferromagnetic"}, "notes_on_the_results": {"notes": ["The remaining notes are on the crystal's structure and ground state.", "The crystal's relaxation moved far from the starting structure.", "The ground state's band edges weren't searched for again with spin–orbit coupling, so its gap with that may be too wide."]}, "run_times": {"this_property": ["Our DFT code, r²SCAN+rVV10 single point with Bader charges (32 atoms, 48 k-points, spin-polarised): 58 s on 16 vCPUs (Intel Xeon)."]}}